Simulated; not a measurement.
{"material": "amorphous Hf₀.₇Be₀.₃O₁.₇ on 4H-SiC", "family": "amorphous insulators on GaN and silicon carbide", "design": {"channel": "4H-SiC", "host": "Hf", "guest": "Be", "share": 0.3, "nitrogen": 0}, "what": "one periodic stack of amorphous Hf₀.₇Be₀.₃O₁.₇ and 4H-SiC(0001), with two interfaces", "formula": "Be11Hf26C120H24O75Si120", "method": "Quenched from the melt with the learned potential PET-MAD, and partly relaxed in r²SCAN with the channel's inner planes held. The barriers use this stack's line-up, HSE06 edges for the channel, and dielectric-dependent PBE0 edges for the vibrating glass. The channel is two mirrored halves, whose backs are capped with hydrogen and face each other across a gap.", "check_against_measurements": {"summary": "Barriers for holes were compared with 18 photoemission values from three groups, mostly of simple oxides on GaN. A change of insulator within one group's values was 0.63 eV off, against 1.03 eV for predicting no change, but among the metal oxides alone it was hardly better than predicting no change. Barriers for electrons failed the same check (1.6 eV off, no better than no change), and oxynitrides, the interface's own dipole and the other properties are unchecked.", "properties": {"barrier for holes": {"bar": "missed, with an error in a change of 0.63 eV, where 0.5 was allowed and predicting no change gives 1.03", "least_change_taken_as_resolved": "0.65 eV"}}, "failed": {"barrier for electrons": "an error in a change of 1.63 eV, against a bar of 0.50 and 1.60 for predicting no change"}}, "known_limit": "Against 12 measured cases on GaN and SiC, ten of this method's conduction edges were within about 0.8 eV, as often high as low. MgO's was about 3 eV too low, and that of an oxide of Al and Ti 1.5 eV too high. So a change in the barrier for electrons between insulators was no better than predicting none.", "caveats": ["By our own rule, a cell is partly crystallised if its cations' strongest Bragg peak is over half a perfect crystal's. Glassy ones have 0.15 to 0.4 of it, and some lie between.", "The hybrid's gaps of these glasses can miss those of real films by about 2 eV either way. Silica's is 9.9 eV against a measured 8.9 (Afanas'ev and Stesmans, 2000), and MgO's barriers on GaN are 2.3 eV for holes and 0.1 for electrons, against a measured 1.2 and 2.8 (Supardan and colleagues, 2019)."], "against_photoemission": "This very pair wasn't compared. In the check's HfO₂ on 4H-SiC, the insulator's conduction edge over the channel's valence edge is 0.23 eV above one group's measured value, and the barrier for holes is 0.57 eV above one group's measured value. This design may miss by another amount.", "quench_ps": 13.8, "partly_crystallised": false, "strongest_bragg_peak_of_the_cations": 0.273, "barriers_ev": {"electrons": 1.085, "holes": 2.217}, "r2scan_gap_at_one_k_point_ev": 2.681, "largest_force_left_ev_angstrom": 0.098, "structure_from_learned_potential": {"lattice_angstrom": [[9.228, 5.328, 0.0], [-9.228, 5.328, 0.0], [0.0, 0.0, 43.304]], "sites_fractional": [["Si", 0.0002, 0.4998, 0.6317], ["Si", 0.166, 0.8286, 0.6334], ["Si", 0.0002, 0.0006, 0.6301], ["Si", 0.1682, 0.3316, 0.6329], ["Si", 0.3288, 0.6634, 0.6338], ["Si", 0.3302, 0.1664, 0.6343], ["Si", 0.5028, 0.5048, 0.6341], ["Si", 0.6689, 0.8387, 0.6339], ["Si", 0.4992, 0.0047, 0.6322], ["Si", 0.6672, 0.3365, 0.6328], ["Si", 0.834, 0.6711, 0.633], ["Si", 0.8318, 0.1659, 0.6325], ["C", 0.1662, 0.6638, 0.6174], ["C", 0.3312, 0.0009, 0.6191], ["C", 0.1684, 0.1675, 0.6177], ["C", 0.3348, 0.5009, 0.6192], ["C", 0.4981, 0.834, 0.6201], ["C", 0.499, 0.3343, 0.6197], ["C", 0.6674, 0.6711, 0.6188], ["C", 0.8321, 0.0016, 0.6176], ["C", 0.667, 0.1698, 0.6181], ["C", 0.8333, 0.5022, 0.6187], ["C", 0.0012, 0.8326, 0.618], ["C", 0.0001, 0.3322, 0.6188], ["Si", 0.1667, 0.6661, 0.5744], ["Si", 0.3326, 0.0003, 0.5751], ["Si", 0.1676, 0.1671, 0.5744], ["Si", 0.3337, 0.5004, 0.5752], ["Si", 0.4994, 0.8331, 0.5754], ["Si", 0.4995, 0.3333, 0.5753], ["Si", 0.6667, 0.6677, 0.575], ["Si", 0.8326, 0.0001, 0.5744], ["Si", 0.6667, 0.1674, 0.5746], ["Si", 0.8333, 0.5005, 0.5747], ["Si", 0.0002, 0.8326, 0.5746], ["Si", 0.0001, 0.333, 0.5748], ["C", 0.1667, 0.5, 0.5603], ["C", 0.3333, 0.8333, 0.5603], ["C", 0.1667, 1.0, 0.5603], ["C", 0.3333, 0.3333, 0.5603], ["C", 0.5, 0.6667, 0.5603], ["C", 0.5, 0.1667, 0.5603], ["C", 0.6667, 0.5, 0.5603], ["C", 0.8333, 0.8333, 0.5603], ["C", 0.6667, 1.0, 0.5603], ["C", 0.8333, 0.3333, 0.5603], ["C", 0.0, 0.6667, 0.5603], ["C", 0.0, 0.1667, 0.5603], ["Si", 0.1667, 0.5, 0.5165], ["Si", 0.3333, 0.8333, 0.5165], ["Si", 0.1667, 1.0, 0.5165], ["Si", 0.3333, 0.3333, 0.5165], ["Si", 0.5, 0.6667, 0.5165], ["Si", 0.5, 0.1667, 0.5165], ["Si", 0.6667, 0.5, 0.5165], ["Si", 0.8333, 0.8333, 0.5165], ["Si", 0.6667, 1.0, 0.5165], ["Si", 0.8333, 0.3333, 0.5165], ["Si", 0.0, 0.6667, 0.5165], ["Si", 0.0, 0.1667, 0.5165], ["C", 0.1667, 0.6667, 0.502], ["C", 0.3333, 0.0, 0.502], ["C", 0.1667, 0.1667, 0.502], ["C", 0.3333, 0.5, 0.502], ["C", 0.5, 0.8333, 0.502], ["C", 0.5, 0.3333, 0.502], ["C", 0.6667, 0.6667, 0.502], ["C", 0.8333, 0.0, 0.502], ["C", 0.6667, 0.1667, 0.502], ["C", 0.8333, 0.5, 0.502], ["C", 0.0, 0.8333, 0.502], ["C", 0.0, 0.3333, 0.502], ["Si", 0.1667, 0.6667, 0.4584], ["Si", 0.3333, 0.0, 0.4584], ["Si", 0.1667, 0.1667, 0.4584], ["Si", 0.3333, 0.5, 0.4584], ["Si", 0.5, 0.8333, 0.4584], ["Si", 0.5, 0.3333, 0.4584], ["Si", 0.6667, 0.6667, 0.4584], ["Si", 0.8333, 0.0, 0.4584], ["Si", 0.6667, 0.1667, 0.4584], ["Si", 0.8333, 0.5, 0.4584], ["Si", 0.0, 0.8333, 0.4584], ["Si", 0.0, 0.3333, 0.4584], ["C", 1.0, 0.5, 0.444], ["C", 0.1667, 0.8333, 0.444], ["C", 0.0, 0.0, 0.444], ["C", 0.1667, 0.3333, 0.444], ["C", 0.3333, 0.6667, 0.444], ["C", 0.3333, 0.1667, 0.444], ["C", 0.5, 0.5, 0.444], ["C", 0.6667, 0.8333, 0.444], ["C", 0.5, 1.0, 0.444], ["C", 0.6667, 0.3333, 0.444], ["C", 0.8333, 0.6667, 0.444], ["C", 0.8333, 0.1667, 0.444], ["Si", 1.0, 0.5, 0.4003], ["Si", 0.1667, 0.8333, 0.4003], ["Si", 0.0, 0.0, 0.4003], ["Si", 0.1667, 0.3333, 0.4003], ["Si", 0.3333, 0.6667, 0.4003], ["Si", 0.3333, 0.1667, 0.4003], ["Si", 0.5, 0.5, 0.4003], ["Si", 0.6667, 0.8333, 0.4003], ["Si", 0.5, 1.0, 0.4003], ["Si", 0.6667, 0.3333, 0.4003], ["Si", 0.8333, 0.6667, 0.4003], ["Si", 0.8333, 0.1667, 0.4003], ["C", 0.1667, 0.6667, 0.3857], ["C", 0.3333, 0.0, 0.3857], ["C", 0.1667, 0.1667, 0.3857], ["C", 0.3333, 0.5, 0.3857], ["C", 0.5, 0.8333, 0.3857], ["C", 0.5, 0.3333, 0.3857], ["C", 0.6667, 0.6667, 0.3857], ["C", 0.8333, 0.0, 0.3857], ["C", 0.6667, 0.1667, 0.3857], ["C", 0.8333, 0.5, 0.3857], ["C", 0.0, 0.8333, 0.3857], ["C", 0.0, 0.3333, 0.3857], ["H", 0.1667, 0.6667, 0.361], ["H", 0.3333, 0.0, 0.361], ["H", 0.1667, 0.1667, 0.361], ["H", 0.3333, 0.5, 0.361], ["H", 0.5, 0.8333, 0.361], ["H", 0.5, 0.3333, 0.361], ["H", 0.6667, 0.6667, 0.361], ["H", 0.8333, 0.0, 0.361], ["H", 0.6667, 0.1667, 0.361], ["H", 0.8333, 0.5, 0.361], ["H", 0.0, 0.8333, 0.361], ["H", 0.0, 0.3333, 0.361], ["Si", 0.9963, 0.502, 0.0001], ["Si", 0.1675, 0.8385, 0.0003], ["Si", 0.9997, 0.0026, 1.0], ["Si", 0.1649, 0.3348, 0.9997], ["Si", 0.3343, 0.6698, 0.0], ["Si", 0.3324, 0.1735, 0.9988], ["Si", 0.5005, 0.5026, 0.0], ["Si", 0.6679, 0.8352, 0.9997], ["Si", 0.5016, 0.0069, 0.9976], ["Si", 0.6681, 0.3363, 0.9993], ["Si", 0.8305, 0.6656, 0.9984], ["Si", 0.8348, 0.1684, 0.0017], ["C", 0.1656, 0.6692, 0.014], ["C", 0.3349, 0.0059, 0.0131], ["C", 0.1669, 0.1693, 0.0147], ["C", 0.3328, 0.5021, 0.0141], ["C", 0.5008, 0.8387, 0.0132], ["C", 0.5002, 0.335, 0.0139], ["C", 0.6669, 0.6684, 0.0143], ["C", 0.8333, 0.0008, 0.0151], ["C", 0.6662, 0.1686, 0.0142], ["C", 0.8321, 0.5018, 0.0147], ["C", 0.9983, 0.8336, 0.0135], ["C", 0.0004, 0.3376, 0.0145], ["Si", 0.1662, 0.6669, 0.0579], ["Si", 0.334, 0.0014, 0.0576], ["Si", 0.167, 0.1672, 0.058], ["Si", 0.3332, 0.5002, 0.0579], ["Si", 0.5003, 0.8348, 0.0575], ["Si", 0.4999, 0.3334, 0.0578], ["Si", 0.6669, 0.6669, 0.0579], ["Si", 0.8333, 0.9998, 0.0583], ["Si", 0.666, 0.1667, 0.0579], ["Si", 0.833, 0.5003, 0.0581], ["Si", 0.9993, 0.833, 0.0576], ["Si", 0.0003, 0.3344, 0.0582], ["C", 0.1667, 0.5, 0.0726], ["C", 0.3333, 0.8333, 0.0726], ["C", 0.1667, 1.0, 0.0726], ["C", 0.3333, 0.3333, 0.0726], ["C", 0.5, 0.6667, 0.0726], ["C", 0.5, 0.1667, 0.0726], ["C", 0.6667, 0.5, 0.0726], ["C", 0.8333, 0.8333, 0.0726], ["C", 0.6667, 1.0, 0.0726], ["C", 0.8333, 0.3333, 0.0726], ["C", 0.0, 0.6667, 0.0726], ["C", 0.0, 0.1667, 0.0726], ["Si", 0.1667, 0.5, 0.1163], ["Si", 0.3333, 0.8333, 0.1163], ["Si", 0.1667, 1.0, 0.1163], ["Si", 0.3333, 0.3333, 0.1163], ["Si", 0.5, 0.6667, 0.1163], ["Si", 0.5, 0.1667, 0.1163], ["Si", 0.6667, 0.5, 0.1163], ["Si", 0.8333, 0.8333, 0.1163], ["Si", 0.6667, 1.0, 0.1163], ["Si", 0.8333, 0.3333, 0.1163], ["Si", 0.0, 0.6667, 0.1163], ["Si", 0.0, 0.1667, 0.1163], ["C", 0.1667, 0.6667, 0.1309], ["C", 0.3333, 0.0, 0.1309], ["C", 0.1667, 0.1667, 0.1309], ["C", 0.3333, 0.5, 0.1309], ["C", 0.5, 0.8333, 0.1309], ["C", 0.5, 0.3333, 0.1309], ["C", 0.6667, 0.6667, 0.1309], ["C", 0.8333, 0.0, 0.1309], ["C", 0.6667, 0.1667, 0.1309], ["C", 0.8333, 0.5, 0.1309], ["C", 0.0, 0.8333, 0.1309], ["C", 0.0, 0.3333, 0.1309], ["Si", 0.1667, 0.6667, 0.1744], ["Si", 0.3333, 0.0, 0.1744], ["Si", 0.1667, 0.1667, 0.1744], ["Si", 0.3333, 0.5, 0.1744], ["Si", 0.5, 0.8333, 0.1744], ["Si", 0.5, 0.3333, 0.1744], ["Si", 0.6667, 0.6667, 0.1744], ["Si", 0.8333, 0.0, 0.1744], ["Si", 0.6667, 0.1667, 0.1744], ["Si", 0.8333, 0.5, 0.1744], ["Si", 0.0, 0.8333, 0.1744], ["Si", 0.0, 0.3333, 0.1744], ["C", 1.0, 0.5, 0.1888], ["C", 0.1667, 0.8333, 0.1888], ["C", 0.0, 0.0, 0.1888], ["C", 0.1667, 0.3333, 0.1888], ["C", 0.3333, 0.6667, 0.1888], ["C", 0.3333, 0.1667, 0.1888], ["C", 0.5, 0.5, 0.1888], ["C", 0.6667, 0.8333, 0.1888], ["C", 0.5, 1.0, 0.1888], ["C", 0.6667, 0.3333, 0.1888], ["C", 0.8333, 0.6667, 0.1888], ["C", 0.8333, 0.1667, 0.1888], ["Si", 1.0, 0.5, 0.2326], ["Si", 0.1667, 0.8333, 0.2326], ["Si", 0.0, 0.0, 0.2326], ["Si", 0.1667, 0.3333, 0.2326], ["Si", 0.3333, 0.6667, 0.2326], ["Si", 0.3333, 0.1667, 0.2326], ["Si", 0.5, 0.5, 0.2326], ["Si", 0.6667, 0.8333, 0.2326], ["Si", 0.5, 1.0, 0.2326], ["Si", 0.6667, 0.3333, 0.2326], ["Si", 0.8333, 0.6667, 0.2326], ["Si", 0.8333, 0.1667, 0.2326], ["C", 0.1667, 0.6667, 0.2471], ["C", 0.3333, 0.0, 0.2471], ["C", 0.1667, 0.1667, 0.2471], ["C", 0.3333, 0.5, 0.2471], ["C", 0.5, 0.8333, 0.2471], ["C", 0.5, 0.3333, 0.2471], ["C", 0.6667, 0.6667, 0.2471], ["C", 0.8333, 0.0, 0.2471], ["C", 0.6667, 0.1667, 0.2471], ["C", 0.8333, 0.5, 0.2471], ["C", 0.0, 0.8333, 0.2471], ["C", 0.0, 0.3333, 0.2471], ["H", 0.1667, 0.6667, 0.2718], ["H", 0.3333, 0.0, 0.2718], ["H", 0.1667, 0.1667, 0.2718], ["H", 0.3333, 0.5, 0.2718], ["H", 0.5, 0.8333, 0.2718], ["H", 0.5, 0.3333, 0.2718], ["H", 0.6667, 0.6667, 0.2718], ["H", 0.8333, 0.0, 0.2718], ["H", 0.6667, 0.1667, 0.2718], ["H", 0.8333, 0.5, 0.2718], ["H", 0.0, 0.8333, 0.2718], ["H", 0.0, 0.3333, 0.2718], ["Be", 0.7484, 0.7875, 0.8246], ["O", 0.8234, 0.6724, 0.6711], ["O", 0.4482, 0.0749, 0.8379], ["O", 0.1681, 0.8012, 0.6697], ["O", 0.6721, 0.1279, 0.7883], ["Be", 0.3482, 0.6119, 0.7042], ["Hf", 0.3081, 0.0136, 0.9291], ["O", 0.9919, 0.5129, 0.9612], ["O", 0.9877, 0.6637, 0.9038], ["O", 0.9453, 0.4345, 0.7903], ["O", 0.6784, 0.3414, 0.9617], ["O", 0.6158, 0.925, 0.9074], ["Hf", 0.809, 0.4996, 0.9298], ["O", 0.2839, 0.8381, 0.9054], ["O", 0.6539, 0.1712, 0.722], ["O", 0.511, 0.7995, 0.79], ["Hf", 0.9986, 0.6676, 0.8086], ["O", 0.146, 0.6448, 0.7204], ["O", 0.1836, 0.5509, 0.9042], ["O", 0.8025, 0.5727, 0.7858], ["O", 0.0229, 0.0309, 0.8517], ["O", 0.4794, 0.345, 0.719], ["O", 0.6772, 0.348, 0.6718], ["Hf", 0.1853, 0.8393, 0.7408], ["O", 0.2392, 0.4852, 0.7891], ["Hf", 0.847, 0.3325, 0.6982], ["O", 0.0393, 0.851, 0.7171], ["O", 0.8115, 0.813, 0.8957], ["O", 0.442, 0.1868, 0.9031], ["O", 0.7584, 0.9633, 0.7319], ["O", 0.939, 0.3044, 0.7385], ["Be", 0.8462, 0.7216, 0.7666], ["Hf", 0.5782, 0.9808, 0.822], ["Hf", 0.9023, 0.9089, 0.7051], ["O", 0.4888, 0.735, 0.72], ["Hf", 0.8829, 0.107, 0.8611], ["O", 0.6907, 0.1171, 0.8579], ["Hf", 0.9923, 0.8407, 0.8788], ["O", 0.4998, 0.4986, 0.9626], ["O", 0.1625, 0.8438, 0.8437], ["Be", 0.2807, 0.3637, 0.7905], ["O", 0.5086, 0.0252, 0.6702], ["Be", 0.2838, 0.1397, 0.7709], ["O", 0.6042, 0.6463, 0.8303], ["O", 0.3293, 0.1803, 0.9596], ["Be", 0.2884, 0.4864, 0.8927], ["O", 0.8219, 0.6482, 0.9607], ["O", 0.9849, 0.2809, 0.8389], ["Be", 0.4718, 0.3808, 0.755], ["Be", 0.9484, 0.1469, 0.7479], ["Be", 0.2845, 0.9994, 0.8295], ["O", 0.5071, 0.0271, 0.9585], ["Hf", 0.005, 0.9827, 0.805], ["O", 0.6776, 0.3935, 0.8407], ["Hf", 0.6144, 0.755, 0.7577], ["O", 0.1616, 0.6967, 0.7775], ["O", 0.0223, 0.8276, 0.7757], ["O", 0.8385, 0.1661, 0.9643], ["O", 0.3037, 0.6495, 0.672], ["O", 0.1546, 0.3229, 0.9623], ["Be", 0.1523, 0.6583, 0.6836], ["O", 0.0492, 0.5613, 0.8406], ["Hf", 0.5999, 0.4706, 0.8102], ["Hf", 0.5965, 0.2335, 0.8697], ["Hf", 0.7028, 0.1108, 0.9305], ["O", 0.4055, 0.7948, 0.8417], ["Hf", 0.6764, 0.5272, 0.7011], ["O", 0.3268, 0.6716, 0.9623], ["O", 0.3281, 0.1653, 0.6733], ["O", 0.9089, 0.1402, 0.9075], ["O", 0.0026, 0.4995, 0.6705], ["O", 0.2276, 0.061, 0.8023], ["Hf", 0.4473, 0.3856, 0.9241], ["O", 0.7455, 0.288, 0.9062], ["O", 0.182, 0.8472, 0.9619], ["O", 0.6701, 0.8324, 0.9623], ["O", 0.9954, 0.9988, 0.6669], ["O", 0.2856, 0.5363, 0.8574], ["O", 0.3866, 0.3975, 0.8173], ["O", 0.5171, 0.514, 0.6718], ["Hf", 0.6332, 0.7592, 0.9195], ["O", 0.8205, 0.1689, 0.6707], ["Hf", 0.0814, 0.1652, 0.9307], ["O", 0.749, 0.937, 0.8323], ["Hf", 0.7435, 0.3109, 0.7672], ["O", 0.4564, 0.5751, 0.9063], ["O", 0.6435, 0.4737, 0.9051], ["Hf", 0.4503, 0.1315, 0.7066], ["O", 0.7921, 0.4523, 0.7263], ["O", 0.6795, 0.8611, 0.672], ["O", 0.2502, 0.3204, 0.9043], ["O", 0.7602, 0.7043, 0.7308], ["O", 0.1774, 0.3224, 0.6701], ["Be", 0.9978, 0.4115, 0.8244], ["Hf", 0.2241, 0.693, 0.8672], ["O", 0.5588, 0.3171, 0.7752], ["Hf", 0.2403, 0.2774, 0.7092], ["O", 0.0406, 0.1233, 0.7216], ["Hf", 0.1196, 0.504, 0.7559], ["O", 0.8933, 0.766, 0.8341], ["O", 0.4, 0.9276, 0.7221], ["O", 0.2955, 0.2867, 0.7618], ["O", 0.5314, 0.5454, 0.7672], ["O", 0.1327, 0.0046, 0.9092], ["O", 0.9915, 0.1247, 0.7804], ["Hf", 0.1702, 0.6651, 0.9375], ["O", 0.0038, 0.0113, 0.9628], ["Hf", 0.5928, 0.9441, 0.7041], ["Hf", 0.4042, 0.612, 0.8207], ["O", 0.2931, 0.0723, 0.7397], ["O", 0.2532, 0.4666, 0.7233], ["O", 0.7911, 0.8176, 0.7859]]}, "structure_after_r2scan": {"lattice_angstrom": [[9.228, 5.328, 0.0], [-9.228, 5.328, 0.0], [0.0, 0.0, 43.304]], "sites_fractional": [["Si", 0.0007, 0.4984, 0.6317], ["Si", 0.1672, 0.8266, 0.6337], ["Si", 0.0012, 0.998, 0.6303], ["Si", 0.1674, 0.3285, 0.6333], ["Si", 0.3295, 0.6608, 0.6339], ["Si", 0.3304, 0.1636, 0.6342], ["Si", 0.5015, 0.5014, 0.634], ["Si", 0.6693, 0.8363, 0.6338], ["Si", 0.4998, 0.0015, 0.6325], ["Si", 0.667, 0.334, 0.6325], ["Si", 0.8337, 0.6694, 0.6331], ["Si", 0.8322, 0.164, 0.6327], ["C", 0.1669, 0.6623, 0.6175], ["C", 0.3321, 0.9986, 0.6193], ["C", 0.1684, 0.1653, 0.6177], ["C", 0.3339, 0.498, 0.6193], ["C", 0.4985, 0.8317, 0.6202], ["C", 0.4988, 0.332, 0.6196], ["C", 0.6668, 0.6684, 0.6189], ["C", 0.8333, 0.9998, 0.6178], ["C", 0.6669, 0.1672, 0.6183], ["C", 0.8335, 0.5008, 0.6188], ["C", 0.0017, 0.8303, 0.6181], ["C", 0.0003, 0.3308, 0.6189], ["Si", 0.1668, 0.6657, 0.5745], ["Si", 0.3327, 0.9999, 0.5752], ["Si", 0.1676, 0.1667, 0.5745], ["Si", 0.3335, 0.4997, 0.5752], ["Si", 0.4994, 0.8326, 0.5754], ["Si", 0.4994, 0.3328, 0.5753], ["Si", 0.6666, 0.6673, 0.5751], ["Si", 0.8329, 0.9999, 0.5745], ["Si", 0.6666, 0.1669, 0.5747], ["Si", 0.8334, 0.5005, 0.5748], ["Si", 0.0003, 0.8321, 0.5747], ["Si", 0.0003, 0.3327, 0.5749], ["C", 0.1667, 0.5, 0.5603], ["C", 0.3333, 0.8333, 0.5603], ["C", 0.1667, 1.0, 0.5603], ["C", 0.3333, 0.3333, 0.5603], ["C", 0.5, 0.6667, 0.5603], ["C", 0.5, 0.1667, 0.5603], ["C", 0.6667, 0.5, 0.5603], ["C", 0.8333, 0.8333, 0.5603], ["C", 0.6667, 1.0, 0.5603], ["C", 0.8333, 0.3333, 0.5603], ["C", 0.0, 0.6667, 0.5603], ["C", 0.0, 0.1667, 0.5603], ["Si", 0.1667, 0.5, 0.5165], ["Si", 0.3333, 0.8333, 0.5165], ["Si", 0.1667, 1.0, 0.5165], ["Si", 0.3333, 0.3333, 0.5165], ["Si", 0.5, 0.6667, 0.5165], ["Si", 0.5, 0.1667, 0.5165], ["Si", 0.6667, 0.5, 0.5165], ["Si", 0.8333, 0.8333, 0.5165], ["Si", 0.6667, 1.0, 0.5165], ["Si", 0.8333, 0.3333, 0.5165], ["Si", 0.0, 0.6667, 0.5165], ["Si", 0.0, 0.1667, 0.5165], ["C", 0.1667, 0.6667, 0.502], ["C", 0.3333, 0.0, 0.502], ["C", 0.1667, 0.1667, 0.502], ["C", 0.3333, 0.5, 0.502], ["C", 0.5, 0.8333, 0.502], ["C", 0.5, 0.3333, 0.502], ["C", 0.6667, 0.6667, 0.502], ["C", 0.8333, 0.0, 0.502], ["C", 0.6667, 0.1667, 0.502], ["C", 0.8333, 0.5, 0.502], ["C", 0.0, 0.8333, 0.502], ["C", 0.0, 0.3333, 0.502], ["Si", 0.1667, 0.6667, 0.4584], ["Si", 0.3333, 0.0, 0.4584], ["Si", 0.1667, 0.1667, 0.4584], ["Si", 0.3333, 0.5, 0.4584], ["Si", 0.5, 0.8333, 0.4584], ["Si", 0.5, 0.3333, 0.4584], ["Si", 0.6667, 0.6667, 0.4584], ["Si", 0.8333, 0.0, 0.4584], ["Si", 0.6667, 0.1667, 0.4584], ["Si", 0.8333, 0.5, 0.4584], ["Si", 0.0, 0.8333, 0.4584], ["Si", 0.0, 0.3333, 0.4584], ["C", 1.0, 0.5, 0.444], ["C", 0.1667, 0.8333, 0.444], ["C", 0.0, 0.0, 0.444], ["C", 0.1667, 0.3333, 0.444], ["C", 0.3333, 0.6667, 0.444], ["C", 0.3333, 0.1667, 0.444], ["C", 0.5, 0.5, 0.444], ["C", 0.6667, 0.8333, 0.444], ["C", 0.5, 1.0, 0.444], ["C", 0.6667, 0.3333, 0.444], ["C", 0.8333, 0.6667, 0.444], ["C", 0.8333, 0.1667, 0.444], ["Si", 1.0, 0.5, 0.4003], ["Si", 0.1667, 0.8333, 0.4003], ["Si", 0.0, 0.0, 0.4003], ["Si", 0.1667, 0.3333, 0.4003], ["Si", 0.3333, 0.6667, 0.4003], ["Si", 0.3333, 0.1667, 0.4003], ["Si", 0.5, 0.5, 0.4003], ["Si", 0.6667, 0.8333, 0.4003], ["Si", 0.5, 1.0, 0.4003], ["Si", 0.6667, 0.3333, 0.4003], ["Si", 0.8333, 0.6667, 0.4003], ["Si", 0.8333, 0.1667, 0.4003], ["C", 0.1667, 0.6667, 0.3857], ["C", 0.3333, 0.0, 0.3857], ["C", 0.1667, 0.1667, 0.3857], ["C", 0.3333, 0.5, 0.3857], ["C", 0.5, 0.8333, 0.3857], ["C", 0.5, 0.3333, 0.3857], ["C", 0.6667, 0.6667, 0.3857], ["C", 0.8333, 0.0, 0.3857], ["C", 0.6667, 0.1667, 0.3857], ["C", 0.8333, 0.5, 0.3857], ["C", 0.0, 0.8333, 0.3857], ["C", 0.0, 0.3333, 0.3857], ["H", 0.1667, 0.6667, 0.361], ["H", 0.3333, 0.0, 0.361], ["H", 0.1667, 0.1667, 0.361], ["H", 0.3333, 0.5, 0.361], ["H", 0.5, 0.8333, 0.361], ["H", 0.5, 0.3333, 0.361], ["H", 0.6667, 0.6667, 0.361], ["H", 0.8333, 0.0, 0.361], ["H", 0.6667, 0.1667, 0.361], ["H", 0.8333, 0.5, 0.361], ["H", 0.0, 0.8333, 0.361], ["H", 0.0, 0.3333, 0.361], ["Si", 0.9963, 0.4996, 0.0006], ["Si", 0.1674, 0.8359, 0.0004], ["Si", 0.9991, 0.0002, 0.0005], ["Si", 0.1641, 0.3317, 0.9997], ["Si", 0.3337, 0.6673, 0.0003], ["Si", 0.3319, 0.1709, 0.9992], ["Si", 0.5004, 0.5019, 0.0], ["Si", 0.6683, 0.8349, 0.0], ["Si", 0.5019, 0.0041, 0.9977], ["Si", 0.6662, 0.3347, 0.0001], ["Si", 0.8302, 0.6638, 0.9983], ["Si", 0.8341, 0.1667, 0.0015], ["C", 0.1655, 0.6674, 0.0143], ["C", 0.335, 0.0039, 0.013], ["C", 0.1665, 0.1671, 0.0148], ["C", 0.3323, 0.4998, 0.014], ["C", 0.5004, 0.8365, 0.0133], ["C", 0.4988, 0.334, 0.0141], ["C", 0.667, 0.6677, 0.0141], ["C", 0.8334, 0.0, 0.0153], ["C", 0.6658, 0.1673, 0.0141], ["C", 0.8319, 0.5004, 0.0148], ["C", 0.9983, 0.8316, 0.0135], ["C", 0.0, 0.3354, 0.0145], ["Si", 0.1661, 0.6665, 0.0581], ["Si", 0.3341, 0.0011, 0.0576], ["Si", 0.167, 0.1669, 0.0581], ["Si", 0.3331, 0.4997, 0.0578], ["Si", 0.5003, 0.8344, 0.0575], ["Si", 0.4994, 0.3332, 0.0579], ["Si", 0.667, 0.6668, 0.0578], ["Si", 0.8332, 0.9997, 0.0583], ["Si", 0.6659, 0.1663, 0.0579], ["Si", 0.833, 0.5002, 0.0581], ["Si", 0.9992, 0.8324, 0.0576], ["Si", 0.0001, 0.3339, 0.0581], ["C", 0.1667, 0.5, 0.0726], ["C", 0.3333, 0.8333, 0.0726], ["C", 0.1667, 1.0, 0.0726], ["C", 0.3333, 0.3333, 0.0726], ["C", 0.5, 0.6667, 0.0726], ["C", 0.5, 0.1667, 0.0726], ["C", 0.6667, 0.5, 0.0726], ["C", 0.8333, 0.8333, 0.0726], ["C", 0.6667, 1.0, 0.0726], ["C", 0.8333, 0.3333, 0.0726], ["C", 0.0, 0.6667, 0.0726], ["C", 0.0, 0.1667, 0.0726], ["Si", 0.1667, 0.5, 0.1163], ["Si", 0.3333, 0.8333, 0.1163], ["Si", 0.1667, 1.0, 0.1163], ["Si", 0.3333, 0.3333, 0.1163], ["Si", 0.5, 0.6667, 0.1163], ["Si", 0.5, 0.1667, 0.1163], ["Si", 0.6667, 0.5, 0.1163], ["Si", 0.8333, 0.8333, 0.1163], ["Si", 0.6667, 1.0, 0.1163], ["Si", 0.8333, 0.3333, 0.1163], ["Si", 0.0, 0.6667, 0.1163], ["Si", 0.0, 0.1667, 0.1163], ["C", 0.1667, 0.6667, 0.1309], ["C", 0.3333, 0.0, 0.1309], ["C", 0.1667, 0.1667, 0.1309], ["C", 0.3333, 0.5, 0.1309], ["C", 0.5, 0.8333, 0.1309], ["C", 0.5, 0.3333, 0.1309], ["C", 0.6667, 0.6667, 0.1309], ["C", 0.8333, 0.0, 0.1309], ["C", 0.6667, 0.1667, 0.1309], ["C", 0.8333, 0.5, 0.1309], ["C", 0.0, 0.8333, 0.1309], ["C", 0.0, 0.3333, 0.1309], ["Si", 0.1667, 0.6667, 0.1744], ["Si", 0.3333, 0.0, 0.1744], ["Si", 0.1667, 0.1667, 0.1744], ["Si", 0.3333, 0.5, 0.1744], ["Si", 0.5, 0.8333, 0.1744], ["Si", 0.5, 0.3333, 0.1744], ["Si", 0.6667, 0.6667, 0.1744], ["Si", 0.8333, 0.0, 0.1744], ["Si", 0.6667, 0.1667, 0.1744], ["Si", 0.8333, 0.5, 0.1744], ["Si", 0.0, 0.8333, 0.1744], ["Si", 0.0, 0.3333, 0.1744], ["C", 1.0, 0.5, 0.1888], ["C", 0.1667, 0.8333, 0.1888], ["C", 0.0, 0.0, 0.1888], ["C", 0.1667, 0.3333, 0.1888], ["C", 0.3333, 0.6667, 0.1888], ["C", 0.3333, 0.1667, 0.1888], ["C", 0.5, 0.5, 0.1888], ["C", 0.6667, 0.8333, 0.1888], ["C", 0.5, 1.0, 0.1888], ["C", 0.6667, 0.3333, 0.1888], ["C", 0.8333, 0.6667, 0.1888], ["C", 0.8333, 0.1667, 0.1888], ["Si", 1.0, 0.5, 0.2326], ["Si", 0.1667, 0.8333, 0.2326], ["Si", 0.0, 0.0, 0.2326], ["Si", 0.1667, 0.3333, 0.2326], ["Si", 0.3333, 0.6667, 0.2326], ["Si", 0.3333, 0.1667, 0.2326], ["Si", 0.5, 0.5, 0.2326], ["Si", 0.6667, 0.8333, 0.2326], ["Si", 0.5, 1.0, 0.2326], ["Si", 0.6667, 0.3333, 0.2326], ["Si", 0.8333, 0.6667, 0.2326], ["Si", 0.8333, 0.1667, 0.2326], ["C", 0.1667, 0.6667, 0.2471], ["C", 0.3333, 0.0, 0.2471], ["C", 0.1667, 0.1667, 0.2471], ["C", 0.3333, 0.5, 0.2471], ["C", 0.5, 0.8333, 0.2471], ["C", 0.5, 0.3333, 0.2471], ["C", 0.6667, 0.6667, 0.2471], ["C", 0.8333, 0.0, 0.2471], ["C", 0.6667, 0.1667, 0.2471], ["C", 0.8333, 0.5, 0.2471], ["C", 0.0, 0.8333, 0.2471], ["C", 0.0, 0.3333, 0.2471], ["H", 0.1667, 0.6667, 0.2718], ["H", 0.3333, 0.0, 0.2718], ["H", 0.1667, 0.1667, 0.2718], ["H", 0.3333, 0.5, 0.2718], ["H", 0.5, 0.8333, 0.2718], ["H", 0.5, 0.3333, 0.2718], ["H", 0.6667, 0.6667, 0.2718], ["H", 0.8333, 0.0, 0.2718], ["H", 0.6667, 0.1667, 0.2718], ["H", 0.8333, 0.5, 0.2718], ["H", 0.0, 0.8333, 0.2718], ["H", 0.0, 0.3333, 0.2718], ["Be", 0.7485, 0.7671, 0.8248], ["O", 0.8223, 0.6722, 0.6715], ["O", 0.4484, 0.0543, 0.838], ["O", 0.1727, 0.7995, 0.67], ["O", 0.6739, 0.1179, 0.7888], ["Be", 0.3527, 0.6032, 0.7038], ["Hf", 0.3111, 0.0058, 0.9296], ["O", 0.9913, 0.5083, 0.9617], ["O", 0.9907, 0.6508, 0.9048], ["O", 0.9481, 0.4218, 0.7913], ["O", 0.6695, 0.3423, 0.9625], ["O", 0.6161, 0.8906, 0.9072], ["Hf", 0.808, 0.4867, 0.9312], ["O", 0.2848, 0.8318, 0.9051], ["O", 0.6551, 0.1615, 0.7217], ["O", 0.5145, 0.7838, 0.7903], ["Hf", 0.9988, 0.6463, 0.809], ["O", 0.1505, 0.6379, 0.7204], ["O", 0.1896, 0.5434, 0.905], ["O", 0.7994, 0.5506, 0.7862], ["O", 0.027, 0.0146, 0.852], ["O", 0.4768, 0.3328, 0.719], ["O", 0.6771, 0.345, 0.6715], ["Hf", 0.187, 0.8268, 0.7416], ["O", 0.2374, 0.4679, 0.7897], ["Hf", 0.8502, 0.3316, 0.6978], ["O", 0.0391, 0.835, 0.7175], ["O", 0.8177, 0.7983, 0.8968], ["O", 0.4418, 0.1791, 0.9029], ["O", 0.7676, 0.9542, 0.7331], ["O", 0.9396, 0.3142, 0.7376], ["Be", 0.8441, 0.7009, 0.7671], ["Hf", 0.5818, 0.9641, 0.8218], ["Hf", 0.9018, 0.8861, 0.7034], ["O", 0.4942, 0.7268, 0.7198], ["Hf", 0.8843, 0.0877, 0.8611], ["O", 0.6903, 0.0943, 0.859], ["Hf", 0.9967, 0.8278, 0.8799], ["O", 0.5042, 0.503, 0.9623], ["O", 0.1648, 0.8269, 0.8435], ["Be", 0.2799, 0.3476, 0.7908], ["O", 0.5091, 0.0162, 0.6707], ["Be", 0.2842, 0.1249, 0.7706], ["O", 0.604, 0.6264, 0.8306], ["O", 0.3298, 0.176, 0.9597], ["Be", 0.2917, 0.4759, 0.8936], ["O", 0.8203, 0.6452, 0.9604], ["O", 0.9826, 0.2619, 0.8389], ["Be", 0.4697, 0.3646, 0.7551], ["Be", 0.9289, 0.0857, 0.7478], ["Be", 0.2858, 0.9792, 0.8288], ["O", 0.5076, 0.019, 0.9583], ["Hf", 0.0054, 0.9585, 0.8058], ["O", 0.673, 0.3729, 0.8422], ["Hf", 0.6139, 0.7361, 0.7578], ["O", 0.1662, 0.6836, 0.778], ["O", 0.0186, 0.8044, 0.7757], ["O", 0.8354, 0.1634, 0.9641], ["O", 0.3051, 0.6442, 0.6722], ["O", 0.1534, 0.3156, 0.9623], ["Be", 0.1564, 0.6552, 0.6836], ["O", 0.052, 0.5448, 0.8415], ["Hf", 0.5967, 0.4489, 0.8109], ["Hf", 0.5935, 0.2094, 0.87], ["Hf", 0.7019, 0.0784, 0.93], ["O", 0.408, 0.779, 0.8414], ["Hf", 0.6708, 0.5141, 0.7006], ["O", 0.3248, 0.667, 0.9627], ["O", 0.3282, 0.1596, 0.6733], ["O", 0.9074, 0.1213, 0.9076], ["O", 0.0038, 0.4991, 0.6705], ["O", 0.2297, 0.0392, 0.8013], ["Hf", 0.4484, 0.374, 0.9252], ["O", 0.7313, 0.2605, 0.9083], ["O", 0.1833, 0.8416, 0.962], ["O", 0.6745, 0.8397, 0.9624], ["O", 0.0004, 0.9924, 0.667], ["O", 0.288, 0.5215, 0.858], ["O", 0.3847, 0.378, 0.8176], ["O", 0.5127, 0.507, 0.6718], ["Hf", 0.6394, 0.7307, 0.9224], ["O", 0.8211, 0.1657, 0.6708], ["Hf", 0.0833, 0.1557, 0.9311], ["O", 0.7513, 0.9178, 0.8323], ["Hf", 0.748, 0.3016, 0.767], ["O", 0.4567, 0.5614, 0.9066], ["O", 0.6482, 0.4772, 0.9075], ["Hf", 0.4501, 0.1204, 0.7066], ["O", 0.7836, 0.4414, 0.726], ["O", 0.681, 0.8564, 0.672], ["O", 0.2522, 0.3095, 0.9049], ["O", 0.7586, 0.6883, 0.7311], ["O", 0.1726, 0.3144, 0.6706], ["Be", 0.0008, 0.3957, 0.8248], ["Hf", 0.2284, 0.6803, 0.8674], ["O", 0.5561, 0.3001, 0.775], ["Hf", 0.2364, 0.2629, 0.7089], ["O", 0.0394, 0.105, 0.7216], ["Hf", 0.1245, 0.493, 0.7555], ["O", 0.8942, 0.7481, 0.8345], ["O", 0.4053, 0.919, 0.7231], ["O", 0.2936, 0.2711, 0.7621], ["O", 0.528, 0.5282, 0.7676], ["O", 0.1338, 0.9947, 0.91], ["O", 0.9851, 0.0938, 0.7805], ["Hf", 0.169, 0.6583, 0.9373], ["O", 0.0034, 0.0053, 0.9633], ["Hf", 0.5979, 0.9389, 0.7047], ["Hf", 0.4052, 0.5947, 0.8211], ["O", 0.2905, 0.0589, 0.739], ["O", 0.2587, 0.4579, 0.7234], ["O", 0.7884, 0.7942, 0.7864]]}, "definitions": "The barrier for holes is the channel's valence edge less the insulator's, and that for electrons is the insulator's conduction edge less the channel's. By our own rule, the glass's valence edge passes over one filled level for every 20 anions, which in oxides usually puts it 0.2 to 0.7 eV under the highest, and with nitrogen can put it further. Its conduction edge passes over up to as many empty levels that are spread over fewer than ten atoms.", "run_times": ["r²SCAN and HSE06 on the channel's crystal (8 atoms): 8 s on 16 vCPUs (Intel Xeon).", "melt, quench and vibrations of the glass with PET-MAD, 6 runs (108 atoms): 2,581 to 4,138 s each on 4 vCPUs (AMD EPYC).", "r²SCAN relaxation of the glass in the DFT code, 6 runs (108 atoms): 266 to 972 s each on 16 vCPUs (Intel Xeon).", "levels of the glass in the DFT code, once with HSE06 and twice with dielectric-dependent PBE0, 6 runs (108 atoms): 531 to 911 s each on 16 vCPUs (Intel Xeon).", "melt and quench of the insulator on the channel with PET-MAD, 10 runs (280 atoms): 1,259 to 2,090 s each on 16 vCPUs (AMD EPYC).", "r²SCAN relaxation of the stack in the DFT code, 10 runs (376 atoms): 280 to 562 s each on 16 vCPUs (Intel Xeon)."]}